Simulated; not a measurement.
{"formula": "RbBeCmF6", "space_group": "P2_1/m", "property": "refractive index and optical absorption", "method": {"name": "r²SCAN by independent particles, moved to HSE06's gap, without excitons, local fields, phonons or spin–orbit coupling", "program": "dft", "known_error": "We have no test on magnets, and in our tests on 54 other crystals with direct gaps over 1.2 eV, it missed the refractive index measured below the gap by 3% on average."}, "notes": ["In a magnet one shift for all transitions is crude, and those within an ion's own shell, which colour many such crystals, are missing. If p, d or f levels of Cm form a band edge, spin–orbit coupling mixes them, which can brighten a weak or forbidden transition, though not one that parity forbids, and can shrink the spread between polarisations. r²SCAN misplaces the f levels of Cm, so the transitions from or to them are unreliable.", "Spin–orbit coupling, which is left out, narrows the band gap by an estimated 0.99 eV, and may move the onsets by as much.", "The onsets share the error of HSE06's gap. We have no test on such magnets, and in our tests on four magnetic dioxides of actinides HSE06 missed the measured gap by 0.3 eV on average.", "Coordinates of k are in the reciprocal axes of the conventional cell.", "The remaining notes are on the crystal's structure and ground state.", "Nearly all the compounds of Cm from which the hull is built are copies of like elements' compounds, so a missing competing phase is likelier than usual.", "The gap of a halide in r²SCAN is typically 25 to 35% too narrow, by our tests.", "With spin–orbit coupling a gap in r²SCAN is usually too narrow, so it needn't be nearer the real one than the gap without.", "r²SCAN can choose the wrong magnetic order, or give one to a crystal that really has none."], "values": {"refractive_index_at_long_wavelengths": 1.47, "electronic_permittivity": 2.18, "refractive_index_at_589_nm": 1.48, "refractive_index_at_589_nm_by_polarisation": {"at 43° from a": 1.48, "at 20° from c": 1.48, "along b": 1.49}, "birefringence_at_long_wavelengths": 0.01, "birefringence_at_589_nm": 0.01, "abbe_number": 110, "onset_of_direct_absorption_at_1_per_μm_eV": 7.67, "onset_above_band_gap_eV": 0.12, "onset_of_direct_absorption_at_10_per_μm_eV": 9.34, "direct_absorption_at_589_nm_per_μm": 0, "efficiency_of_an_ideal_solar_cell_0.5_μm_thick_by_direct_absorption_percent": 0.0}, "structure": {"cell": {"a": 6.478, "b": 6.042, "c": 7.32, "beta": 113.1}, "sites": [["Rb", "2e", 0.0813, 0.25, 0.2196], ["Be", "2e", 0.7658, 0.25, 0.5322], ["Cm", "2e", 0.3876, 0.25, 0.8179], ["F", "2e", 0.5586, 0.25, 0.585], ["F", "2e", 0.983, 0.25, 0.7259], ["F", "4f", 0.2337, 0.5431, 0.5932], ["F", "4f", 0.3144, 0.5025, 0.0312]], "relaxed_in": "r²SCAN", "starting_structure": "a guess, made by putting other elements into another crystal's structure, with its cell estimated from like compounds, by learned potentials and a fit to DFT's volumes"}, "ground_state": {"method": "r²SCAN", "program": "dft", "energy_above_hull_meV_per_atom": 0, "magnetic_order": "antiferromagnetic"}, "notes_on_the_results": {"notes": ["Every transition is moved up by 2.58 eV, which makes the least direct gap 7.56 eV, as in HSE06. That is also its band gap, to within 0.02 eV.", "The transition across r²SCAN's least direct gap, at the zone-boundary point k = (0, 0, 0.5), is forbidden or nearly so: its Kane energy 2|p|²/m is under 0.01 eV. No transition at that point up to 3.0 eV higher has a mean Kane energy of 1 eV.", "Some polarisation reaches 1 per μm at 7.62 eV, and at 7.89 eV all of them do, a spread of 0.28 eV. The first polarisation lies at 34° from c and the last at 10° from a, 89° apart. In between, the strongest absorption falls back to 1.6 per μm, at 7.68 eV.", "Up to 15 eV, the mean ε₂, smoothed by 0.1 eV, has peaks of 0.80 at 9.5 eV, 1.8 at 11.0 eV and 2.4 at 14.5 eV."]}, "run_times": {"this_property": ["HSE06 single point with band energies (18 atoms, 3×3×3 k-mesh, bands at 7 k-points, spin-polarised): 3.7 min on 16 vCPUs (Intel Xeon).", "r²SCAN single point with independent-particle optics, 2 runs (18 atoms, 150 k-points, spin-polarised): 40 s (1 k-point for the optics, 59 empty bands) and 9.7 min (80 empty bands, k·p interpolation between the k-points) on 16 vCPUs.", "Together these used 3.8 vCPU-hours."]}}